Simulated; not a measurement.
{"formula": "Y2OS2", "space_group": "P2_1/c", "property": "point defect", "of": {"defect": "Mg on Y's site", "site": ["Y", "4e", 0.0757, 0.1444, 0.3217]}, "method": {"name": "DD-RSH-CAM supercell at one k-point, with the atoms held where r²SCAN left them after a search in PBEsol, and corrected for its size", "program": "VASP 6.6.1, with our DFT code for the band gap and the permittivities, and pydefect 0.10.1 for the correction", "known_error": "Four deep acceptors' levels were 0.4 to 1.2 eV deeper than measured."}, "notes": ["Only the nearest neighbours are listed, so longer bonds may be left out.", "In our tests on nine oxides of Zn, Cd or main-group metals, DD-RSH-CAM's gap was always wider than the measured one, by 0.7 eV on average. So this gap may be too wide, and levels may lie nearer one edge or both than is given.", "The remaining notes are on the crystal's structure and ground state.", "The gap in r²SCAN is typically 20 to 30% too narrow, by our tests."], "structure": {"cell": {"a": 8.282, "b": 6.89, "c": 6.866, "beta": 99.48}, "sites": [["Y", "4e", 0.0757, 0.1444, 0.3217], ["Y", "4e", 0.3612, 0.5541, 0.2497], ["O", "4e", 0.1166, 0.0872, 0.6494], ["S", "4e", 0.1801, 0.6335, 0.5758], ["S", "4e", 0.4241, 0.2234, 0.4694]], "relaxed_in": "r²SCAN", "starting_structure": "a measured one from the Crystallography Open Database"}, "values": {"host_band_gap_eV": 4.05, "stable_charges": [0, -1], "further_charges_may_be_stable": true, "transition_levels": [{"charges": "0/-1", "above_valence_band_eV": 0.52, "below_conduction_band_eV": 3.53}]}, "ground_state": {"method": "r²SCAN", "program": "our DFT code", "energy_above_hull_meV_per_atom": 11, "magnetic_order": "none"}, "notes_on_the_results": {"notes": ["Charges from +1 to −1 were calculated, in a supercell of 60 atoms whose images lie 9.7 Å apart. There, at one mean-value k-point, away from Γ, VASP relaxed ten defect structures with PBEsol, and then, with r²SCAN, the best at each charge that the defect held. A relaxation stops, often at its first step in the second functional, once it is predicted to gain under 4 meV more in the first or 8 meV in the second, and that gain is counted. One that runs out of steps may have up to 50 meV left. The size correction (after Kumagai and Oba) uses a static permittivity of 15.8 to 17.3 by axis. Of two sites it is on the one that is lowest at a charge of −1, by 0.04 eV in PBEsol. Its other charges were started only there, and on another site its levels may differ.", "VASP then ran DD-RSH-CAM on two of the defect's structures and on the perfect cell, with the atoms held. Those are the states that were stable in r²SCAN or might become so, and the hybrid hasn't tested any other charge. The valence-band top is the perfect cell's highest level, moved by r²SCAN's step from its k-point to the true top, and the gap of 4.0 eV is DD-RSH-CAM's by our DFT code. DD-RSH-CAM's share of exact exchange falls from 100% at short range to 18% at long range, which is the inverse of the crystal's electronic permittivity, and is half way between at 0.4 Å.", "As the Fermi level rises through the gap, the defect's charge goes from 0 to −1. (0/−1) lies 0.52 eV above the valence-band top and 3.53 eV below the conduction-band bottom. No positive state was found to be stable in the gap (but no starting structure put a second hole into the first one's distortion).", "Counting from the valence-band top, the study from r²SCAN's energies, in HSE06's gap of 3.6 eV, has (0/−1) at 0.44 eV. That puts (0/−1) 3.14 eV below HSE06's conduction-band bottom. That study's energy at a charge of 0 isn't plain r²SCAN's, whose self-interaction tends to spread a carrier. The trapped hole's energy is taken from its orbital, as calculated in the same structure without that carrier.", "At a charge of −1, it has 3 O at 2.13 to 2.17 Å and 3 S at 2.69 to 3.15 Å, where Y had 3 O at 2.25 to 2.29 Å and 3 S at 2.78 to 2.95 Å. At a charge of 0, with one unpaired electron and 77% of the atoms' spin on two S, it has 3 O at 2.11 to 2.18 Å and 2 S at 2.65 to 2.72 Å, where Y had 3 O at 2.25 to 2.29 Å and 3 S at 2.78 to 2.95 Å (of which 1 S is now 3.56 Å away).", "With self-interaction taken out, the study in r²SCAN traps a hole 0.44 eV from the valence-band top, at a charge of 0. Methods can differ by half an eV or more on such a carrier, even on one structure."]}, "run_times": {"this_property": ["Our DFT code, r²SCAN DFPT permittivity and Born charges with their ground state (20 atoms, 24 k-points, further k-points of its own for the field's response): 24 s on 16 vCPUs (AMD EPYC).", "Our DFT code, RPA@r²SCAN dielectric matrix at one q-point with its ground state (20 atoms, 2 k-points, 1,612 empty bands, 150 eV screening cutoff): 54 s on 16 vCPUs (AMD EPYC).", "Our DFT code, DD-RSH-CAM single point (20 atoms, 24 k-points): 2.0 min on 16 vCPUs (AMD EPYC).", "Our DFT code, DD-RSH-CAM's screened stand-in single point with band energies (20 atoms, 24 k-points, bands at 1 k-point): 2.9 min on 16 vCPUs (AMD EPYC).", "Our DFT code, r²SCAN single point (20 atoms, 24 k-points): 11 s on 4 vCPUs (AMD EPYC).", "Our DFT code, HSE06 single point with band energies (20 atoms, 24 k-points, bands at 1 k-point): 1.8 min on 16 vCPUs (AMD EPYC).", "Our DFT code, r²SCAN single point with band energies (20 atoms, 54 k-points, bands at 4 k-points): 18 s on 4 vCPUs (AMD EPYC).", "Our DFT code, r²SCAN DFPT Γ-point phonons, permittivity and Born charges with their ground state (20 atoms, 24 k-points, further k-points of its own for the field's response): 55 s on 16 vCPUs (AMD EPYC).", "pydefect, finite-size charge corrections, 20 runs: 2 to 6 s each on 4 vCPUs, summing to 67 s.", "Its runs, timed or not, include those on the perfect crystal, and the semilocal search for the defect's structures."]}}